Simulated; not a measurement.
{"formula": "C20H20AgF6N4Sb", "space_group": "I-4", "property": "band gap under pressure", "method": {"name": "r²SCAN+rVV10, from cells of slightly less and more volume with the shape and atoms relaxed, at 0 K", "program": "dft", "known_error": "In our tests of r²SCAN on nine mostly stiff crystals without moments, the gap's dE/d ln V was on average 1.0 eV from the measured one and its dE/dP 7 meV per GPa, though a soft crystal's error per GPa can be many times that."}, "notes": ["Its molecules, chains or layers are only weakly bound to one another, so the modulus, and any slope per GPa, is rough.", "The slopes leave out spin–orbit coupling, which can change them.", "The remaining notes are on the crystal's structure and ground state.", "r²SCAN+rVV10 puts Cu's and Ag's filled d levels too high, so such a compound's gap is typically 0.6 to 1.1 eV too narrow, and can close."], "caution": "Some of these results are doubtful; see the notes after them.", "values": {"gap_slope_with_pressure_meV_per_GPa": -107, "gap_slope_with_log_volume_eV": 1.31, "least_direct_gap_slope_with_log_volume_eV": 1.34, "hydrostatic_bulk_modulus_GPa": 12.2}, "structure": {"cell": {"a": 13.199, "c": 6.405}, "sites": [["Ag", "2a", 0, 0, 0], ["Sb", "2c", 0, 0.5, 0.25], ["C", "8g", 0.062, 0.218, 0.8234], ["C", "8g", 0.0911, 0.8544, 0.3517], ["C", "8g", 0.1, 0.2914, 0.6898], ["C", "8g", 0.1641, 0.2616, 0.5286], ["C", "8g", 0.1596, 0.8121, 0.4909], ["N", "8g", 0.0833, 0.1191, 0.8028], ["H", "8g", 0.0124, 0.2385, 0.952], ["H", "8g", 0.0109, 0.8376, 0.3629], ["H", "8g", 0.0789, 0.3699, 0.712], ["H", "8g", 0.1326, 0.7616, 0.6116], ["H", "8g", 0.1942, 0.317, 0.4198], ["F", "4f", 0, 0.5, 0.5452], ["F", "8g", 0.0212, 0.6421, 0.247]], "relaxed_in": "r²SCAN+rVV10", "starting_structure": "a measured one from the Crystallography Open Database"}, "ground_state": {"method": "r²SCAN+rVV10", "program": "dft", "energy_above_hull_meV_per_atom": 238, "band_gap_eV": 2.88, "band_gap_with_spin_orbit_eV": 2.84, "magnetic_order": "none"}, "notes_on_the_results": {"notes": ["With 2% less and more volume (steps of 0.02 in ln V), and the shape and atoms relaxed, the pressure changes by +0.27 and −0.22 GPa, which is a bulk modulus of 12.2 GPa. Each 1% of volume changes a by 0.30% and c by 0.40%.", "The r²SCAN+rVV10 gap changes by −26 meV when squeezed and by +26 meV when stretched, so dE/d ln V is 1.31 eV and dE/dP is −106.8 meV per GPa.", "The least direct gap changes by −27 meV when squeezed and by +27 meV when stretched, so its dE/d ln V is 1.34 eV and its dE/dP is −109.1 meV per GPa.", "Its elastic constants didn't settle whether the structure is mechanically stable, and these results are for it with its symmetry kept."]}, "run_times": {"this_property": ["r²SCAN+rVV10 relaxation in a fixed cell, 7 runs (52 atoms, 81 k-points): from 15 s (2 steps) to 2.5 min (8 steps) on 16 vCPUs, summing to 6.6 min.", "r²SCAN+rVV10 single point with band energies, 3 runs (52 atoms, 24 k-points, bands at 35 k-points): 13 to 35 s each on 16 vCPUs, summing to 82 s.", "Together these used 2.1 vCPU-hours."]}}